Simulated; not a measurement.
{"formula": "C12H12CuN2O2S", "space_group": "P-1", "property": "band gap", "method": {"name": "HSE06, without phonons or spin–orbit coupling", "program": "dft", "known_error": "In our tests on nine magnetic oxides of copper, HSE06's gap was always wider than the measured one, by 1.4 eV on average."}, "notes": ["Excitations within a partly filled d shell can absorb light far below this gap.", "Coordinates of k are in the reciprocal axes of the conventional cell.", "The remaining notes are on the crystal's structure and ground state.", "r²SCAN binds monovalent Cu in oxides too weakly against divalent Cu and the metal, by about 0.1 eV for each Cu atom in our test against measurement. So it makes Cu₂O unstable against CuO and Cu, though the real one is stable.", "r²SCAN+rVV10 can choose the wrong magnetic order, or give one to a crystal that really has none."], "structure": {"cell": {"a": 7.216, "b": 7.85, "c": 11.735, "alpha": 76.93, "beta": 71.49, "gamma": 80.91}, "sites": [["N", "2i", 0.1193, 0.0856, 0.2071], ["N", "2i", 0.2484, 0.7597, 0.6609], ["H", "2i", 0.0532, 0.4427, 0.8], ["H", "2i", 0.0605, 0.4602, 0.5981], ["H", "2i", 0.1316, 0.579, 0.9804], ["H", "2i", 0.2131, 0.3221, 0.2004], ["H", "2i", 0.2226, 0.3166, 0.5033], ["H", "2i", 0.2883, 0.3658, 0.6261], ["H", "2i", 0.3039, 0.8393, 0.8647], ["H", "2i", 0.3761, 0.8212, 0.3453], ["H", "2i", 0.3993, 0.3613, 0.9792], ["H", "2i", 0.4282, 1.046, 0.3109], ["H", "2i", 0.4033, 0.1321, 0.8629], ["H", "2i", 0.4577, 0.9073, 0.4465], ["Cu", "2i", 0.0423, 0.9213, 0.6202], ["C", "2i", 0.0211, 0.805, 0.2113], ["C", "2i", 0.0258, 0.6713, 0.1515], ["C", "2i", 0.1225, 0.9559, 0.1466], ["C", "2i", 0.1297, 0.6849, 0.0263], ["C", "2i", 0.1673, 0.3445, 0.5954], ["C", "2i", 0.2159, 0.2245, 0.1475], ["C", "2i", 0.2247, 0.9679, 0.0201], ["C", "2i", 0.2259, 0.8295, 0.9611], ["C", "2i", 0.3213, 0.2458, 0.0233], ["C", "2i", 0.3238, 0.1186, 0.9596], ["C", "2i", 0.3666, 0.9381, 0.3843], ["C", "2i", 0.3717, 0.6582, 0.6897], ["O", "2i", 0.0742, 0.1924, 0.67], ["O", "2i", 0.1723, 0.9892, 0.448], ["S", "2i", 0.46, 0.4823, 0.2701]], "relaxed_in": "r²SCAN+rVV10", "starting_structure": "a measured one from the Crystallography Open Database"}, "values": {"band_gap_eV": 3.2, "gap_type": "indirect", "valence_top_at": "zone-boundary point k = (0, 0.5, 0.5)", "conduction_bottom_at": "zone-boundary point k = (0, 0, 0.5)", "least_direct_gap_eV": 3.28, "least_direct_gap_at": "Γ", "sizes_of_the_largest_moments_within_atomic_spheres_μB": {"Cu": 0.72}}, "ground_state": {"method": "r²SCAN+rVV10", "program": "dft", "energy_above_hull_meV_per_atom": 250, "band_gap_eV": 1.81, "magnetic_order": "antiferromagnetic"}, "notes_on_the_results": {"notes": ["The remaining notes are on the crystal's structure and ground state.", "Its volume ends 7% smaller than in the measured structure from which it began. The calculation leaves out thermal and zero-point expansion."]}, "run_times": {"this_property": ["HSE06 single point with band energies (60 atoms, 18 k-points, bands at 6 k-points, spin-polarised): 3.1 min on 32 vCPUs (Intel Xeon)."]}}